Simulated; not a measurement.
{"formula": "Ba2Pd6SnGe", "space_group": "C2/m", "property": "electric field gradients and quadrupole couplings", "method": {"name": "r²SCAN", "program": "our DFT code", "known_error": "In our tests on 74 crystals, 83 quadrupole couplings of various elements lay typically 10% from the measured ones, and within 25% four times in five, though small ones can be far off."}, "notes": ["The gradients are for atoms at rest. Vzz is the tensor's principal value of largest size. A coupling is the size of eQVzz/h, for the isotope's tabulated quadrupole moment Q (Stone, IAEA, INDC(NDS)-0833, 2021). A site's number counts its element's sites in the structure's order.", "Spin–orbit coupling is left out, which can move the gradients at and beside Sn. In our tests it moved some heavy elements' by next to nothing, and Bi's in Bi₂Se₃ by over half."], "caution": "Some of these results are doubtful; see the notes after them.", "values": {"sites": {"Ba": {"Vzz_1e21_V_per_m2": 3.85, "asymmetry": 0.42, "Vzz_axis": "along c (towards a neighbouring Pd)", "isotope": "137Ba", "quadrupole_coupling_size_MHz": 22.0, "highest_NQR_line_MHz": 11.3}, "Pd1": {"Vzz_1e21_V_per_m2": -8.02, "asymmetry": 0.02, "isotope": "105Pd", "quadrupole_coupling_size_MHz": 128, "highest_NQR_line_MHz": 38.4}, "Pd2": {"Vzz_1e21_V_per_m2": -8.7, "asymmetry": 0.29, "isotope": "105Pd", "quadrupole_coupling_size_MHz": 139, "highest_NQR_line_MHz": 41.0}, "Sn": {"Vzz_1e21_V_per_m2": -18.2, "asymmetry": 0.08}, "Ge": {"Vzz_1e21_V_per_m2": -10.7, "asymmetry": 0.21, "isotope": "73Ge", "quadrupole_coupling_size_MHz": 50.8, "highest_NQR_line_MHz": 8.44}}}, "structure": {"cell": {"a": 12.344, "b": 5.759, "c": 8.411, "beta": 129.86}, "sites": [["Ba", "4i", 0.2475, 0, 0.7953], ["Pd", "4i", 0.2529, 0, 0.379], ["Pd", "8j", 0.0308, 0.2513, 0.2907], ["Sn", "2a", 0, 0, 0], ["Ge", "2d", 0, 0.5, 0.5]], "relaxed_in": "r²SCAN", "starting_structure": "a calculated one from the Alexandria database"}, "ground_state": {"method": "r²SCAN", "program": "our DFT code", "energy_above_hull_meV_per_atom": 31, "magnetic_order": "none"}, "notes_on_the_results": {"notes": ["The gradient at Pd1 and Pd2 is what is left of large parts that cancel. In our repeats of gradients over 0.3 × 10²¹ V/m² that passed our other checks, our DFT code's and VASP's sizes differed by over a quarter at 3 of 36 sites of Pd and 12 of 55 of Pt.", "At Pd1, Pd2, Sn and Ge, a coarser mesh of k-points may change the gradient by up to a quarter, or by 0.04 × 10²¹ V/m² where it is small."]}, "run_times": {"this_property": ["Our DFT code, r²SCAN single point with electric field gradients, 2 runs (10 atoms): 32 s (864 k-points) and 43 s (1,764 k-points) on 16 vCPUs (AMD EPYC)."]}}